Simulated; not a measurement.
{"formula": "C6H9KO8", "space_group": "P2_1", "property": "band gap under pressure", "method": {"name": "r²SCAN+rVV10, from cells of slightly less and more volume with the shape and atoms relaxed, at 0 K", "program": "dft", "known_error": "In our tests of r²SCAN on nine mostly stiff crystals without moments, the gap's dE/d ln V was on average 1.0 eV from the measured one and its dE/dP 7 meV per GPa, though a soft crystal's error per GPa can be many times that."}, "notes": ["The remaining notes are on the crystal's structure and ground state.", "The gap in r²SCAN+rVV10 is typically 20 to 30% too narrow, by our tests."], "caution": "Some of these results are doubtful; see the notes after them.", "values": {"gap_slope_with_pressure_meV_per_GPa": -32.8, "gap_slope_with_log_volume_eV": 1.0, "least_direct_gap_slope_with_log_volume_eV": 0.73, "hydrostatic_bulk_modulus_GPa": 30.5}, "structure": {"cell": {"a": 4.742, "b": 10.689, "c": 8.313, "beta": 90.95}, "sites": [["K", "2a", 0.1667, -0.0001, 0.2829], ["H", "2a", -0.014, 0.864, 0.8884], ["H", "2a", 0.0549, 0.2488, 0.5184], ["H", "2a", 0.1459, 1, 0.7241], ["H", "2a", 0.136, 0.1603, 0.9317], ["H", "2a", 0.253, 0.7782, 0.0785], ["H", "2a", 0.2708, 0.5968, 0.3298], ["H", "2a", 0.3808, 0.2446, 0.1315], ["H", "2a", 0.3547, 0.5201, 0.0418], ["H", "2a", 0.4216, 0.4152, 0.3943], ["C", "2a", 0.2797, 0.7689, 0.6368], ["C", "2a", 0.3041, 0.9586, 0.8053], ["C", "2a", 0.3777, 0.6505, 0.2369], ["C", "2a", 0.4024, 0.2344, 0.6794], ["C", "2a", 0.4806, 0.8665, 0.7063], ["C", "2a", 0.4793, 0.0622, 0.8827], ["O", "2a", 0.1177, 0.815, 0.5245], ["O", "2a", 0.1686, 0.894, 0.9321], ["O", "2a", 0.1679, 0.722, 0.1572], ["O", "2a", 0.2538, 0.1775, 0.5714], ["O", "2a", 0.2738, 0.6616, 0.6892], ["O", "2a", 0.3085, 0.1321, 0.9894], ["O", "2a", 0.3039, 0.3102, 0.2012], ["O", "2a", 0.3771, 0.3449, 0.7201]], "relaxed_in": "r²SCAN+rVV10", "starting_structure": "a measured one from the Crystallography Open Database"}, "ground_state": {"method": "r²SCAN+rVV10", "program": "dft", "energy_above_hull_meV_per_atom": 153, "band_gap_eV": 5.02, "magnetic_order": "none"}, "notes_on_the_results": {"notes": ["With 2% less and more volume (steps of 0.02 in ln V), and the shape and atoms relaxed, the pressure changes by +0.65 and −0.57 GPa, which is a bulk modulus of 30.5 GPa. Each 1% of volume changes a by 0.29%, b by 0.10% and c by 0.62%, and the angles too.", "The r²SCAN+rVV10 gap changes by −20 meV when squeezed and by +20 meV when stretched, so dE/d ln V is 1.00 eV and dE/dP is −32.8 meV per GPa.", "The least direct gap changes by −15 meV when squeezed and by +14 meV when stretched, so its dE/d ln V is 0.73 eV and its dE/dP is −23.8 meV per GPa.", "A slope of under 1 eV in the volume is within the method's error, so even its sign is unsure."]}, "run_times": {"this_property": ["r²SCAN+rVV10 relaxation in a fixed cell, 9 runs (48 atoms, 96 k-points): from 48 s (4 steps) to 2.2 min (9 steps) on 16 vCPUs (AMD EPYC), summing to 12 min.", "r²SCAN+rVV10 single point with band energies, 3 runs (48 atoms, 36 k-points, bands at 69 k-points): 23 to 27 s each on 16 vCPUs (AMD EPYC), summing to 77 s.", "Together these used 3.4 vCPU-hours."]}}